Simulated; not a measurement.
{"formula": "Bi2O2S", "space_group": "Pnnm", "property": "Seebeck coefficient against doping and temperature", "of": {"carriers": "electrons"}, "method": {"name": "Boltzmann equation at a constant relaxation time, on r²SCAN's bands with spin–orbit coupling", "program": "The DFT code and BoltzTraP2 26.3.1", "known_error": "In our tests on 18 doped crystals with gaps under 1 eV in r²SCAN, it missed 76 measured coefficients by 24 μV/K in the median, and nine in ten by under 100. Our checks add no k-points between the lines that a note describes, so a value can occasionally be off by several times what they show, above all where many bands cross near an edge, as in a supercell."}, "notes": ["Each mass is that of one parabolic band with as many electrons and the same conductivity or Seebeck coefficient. Those are of the electrons alone, and count the undoped crystal's own among them.", "The values without an axis are for grains of all orientations side by side.", "While one sign of carrier conducts, the coefficient depends on how the relaxation time changes with energy, and not on its length. The second set of values has scattering in proportion to the density of states, which in doped crystals missed measurements by more, nearly always falling short, and sometimes had the wrong sign.", "Doping only moves the Fermi level in the static crystal's bands, which is crude at 10²¹ per cm³. Phonon drag and polarons are left out, and whether the crystal can be so doped or so heated isn't calculated.", "The remaining notes are on the crystal's structure and ground state.", "Without spin–orbit coupling, the gap in r²SCAN of a compound of Pb, Bi or Po can be far wider than the real one, as it is in PbTe and Bi₂Te₃.", "With spin–orbit coupling a gap in r²SCAN is usually too narrow, so it needn't be nearer the real one than the gap without."], "caution": "Some of these results are doubtful; see the notes after them.", "structure": {"cell": {"a": 3.92, "b": 11.965, "c": 3.849}, "sites": [["Bi", "4g", 0.1111, 0.3556, 0], ["O", "4g", 0.4232, 0.7486, 0], ["S", "2a", 0, 0, 0]], "relaxed_in": "r²SCAN", "starting_structure": "a calculated one from the Materials Project"}, "values": {"net_doping_per_cm3": [1e+18, 1e+19, 1e+20, 1e+21], "seebeck_coefficient_microvolt_per_K": {"300 K": [-315, -138, -39, null], "600 K": [-409, -219, -84, null], "900 K": [-437, -280, -130, null]}, "seebeck_coefficient_with_scattering_by_density_of_states_microvolt_per_K": {"300 K": [-267, -97, -12, null], "600 K": [-352, -165, -26, null], "900 K": [-394, -210, -48, null]}, "seebeck_coefficient_by_axis_microvolt_per_K": {"a": {"300 K": [-316, -139, -40, null], "600 K": [-410, -220, -85, null], "900 K": [-440, -282, -131, null]}, "b": {"300 K": [-313, -135, -33, null], "600 K": [-402, -212, -72, null], "900 K": [-449, -267, -113, null]}, "c": {"300 K": [-316, -138, -40, null], "600 K": [-410, -220, -87, null], "900 K": [-430, -283, -136, null]}}, "conductivity_over_relaxation_time_1e18_per_ohm_m_s": {"300 K": [0.12, 1.1, 9.0, null], "600 K": [0.11, 1.0, 8.7, null], "900 K": [0.11, 0.96, 8.2, null]}, "conductivity_over_relaxation_time_by_axis_1e18_per_ohm_m_s": {"a": {"300 K": [0.15, 1.4, 12, null], "600 K": [0.14, 1.3, 11, null], "900 K": [0.14, 1.2, 11, null]}, "b": {"300 K": [0.065, 0.62, 4.5, null], "600 K": [0.058, 0.56, 4.2, null], "900 K": [0.057, 0.5, 3.9, null]}, "c": {"300 K": [0.13, 1.3, 11, null], "600 K": [0.13, 1.2, 10, null], "900 K": [0.13, 1.1, 10, null]}}, "undoped_seebeck_coefficient_microvolt_per_K": {"600 K": -474, "900 K": -315}, "undoped_seebeck_coefficient_with_scattering_by_density_of_states_microvolt_per_K": {"600 K": -755, "900 K": -491}, "undoped_seebeck_coefficient_by_axis_microvolt_per_K": {"a": {"600 K": -530, "900 K": -322}, "b": {"600 K": -776, "900 K": -514}, "c": {"600 K": -315, "900 K": -239}}, "undoped_conductivity_over_relaxation_time_1e18_per_ohm_m_s": {"600 K": 0.001, "900 K": 0.04}, "undoped_conductivity_over_relaxation_time_by_axis_1e18_per_ohm_m_s": {"a": {"600 K": 0.0013, "900 K": 0.051}, "b": {"600 K": 0.00048, "900 K": 0.018}, "c": {"600 K": 0.0014, "900 K": 0.05}}, "undoped_carriers_of_each_sign_per_cm3": {"600 K": 8100000000000000.0, "900 K": 3.3e+17}, "fermi_level_above_the_conduction_band_bottom_eV": {"300 K": [-0.03, 0.06, 0.27, null], "600 K": [-0.11, 0.02, 0.26, null], "900 K": [-0.22, -0.04, 0.23, null]}, "conductivity_mass_in_electron_masses": {"300 K": [0.25, 0.25, 0.31, null], "600 K": [0.26, 0.27, 0.32, null], "900 K": [0.29, 0.29, 0.34, null]}, "seebeck_mass_in_electron_masses": {"300 K": [0.25, 0.25, 0.28, null], "600 K": [0.26, 0.26, 0.32, null], "900 K": [0.28, 0.29, 0.36, null]}, "highest_power_factor_over_relaxation_time_1e10_W_per_m_K2_s": {"300 K": 3.4, "600 K": 12, "900 K": 23}, "doping_at_that_power_factor_per_cm3": {"300 K": 4e+20, "600 K": 4e+20, "900 K": 5e+20}, "seebeck_coefficient_at_that_power_factor_microvolt_per_K": {"300 K": -36, "600 K": -65, "900 K": -88}, "with_a_coefficient_of_at_least_100_microvolt_per_K": {"highest_power_factor_over_relaxation_time_1e10_W_per_m_K2_s": {"300 K": 2.1, "600 K": 6.0, "900 K": 20}, "doping_at_that_power_factor_per_cm3": {"300 K": 1e+19, "600 K": 4e+19, "900 K": 3e+20}, "seebeck_coefficient_at_that_power_factor_microvolt_per_K": {"300 K": -131, "600 K": -122, "900 K": -101}}, "gap_of_these_bands_eV": 0.92}, "ground_state": {"method": "r²SCAN", "program": "dft", "energy_above_hull_meV_per_atom": 0, "magnetic_order": "none"}, "notes_on_the_results": {"notes": ["The undoped crystal's own electrons and holes change the coefficient by 10 μV/K or more up to 10¹⁸ per cm³ at 900 K, and the second set's often at heavier doping and lower temperature too. Those values hang on the gap, and on giving electrons and holes the same relaxation time. r²SCAN usually makes a gap too narrow. HSE06 gives these bands a gap of 1.25 eV.", "The bands have a gap of 0.92 eV, against a gap of 1.23 eV without spin–orbit coupling.", "Within 0.3 eV of their bottom, the conduction bands have minima at Γ (one valley).", "The sums count the calculated bands' states within 1.2 eV of the band edges, with BoltzTraP2's limit on the Fermi function's argument (fd._FD_XMAX) set to 60. For the second set, our script finds the mean squared velocity at each energy in bins of 0.005 meV, on up to eight randomly shifted k-meshes.", "BoltzTraP2 interpolated the bands from 1,273 k-points that symmetry leaves distinct, and misses further points near the edges by about 1 meV. The crystal's lattice planes lie up to 12.0 Å apart, so each k-point near a band edge was put on a line of 16 across the zone, at right angles to those planes. As a check, the sums were repeated with lines of half as many, and with a Fourier series that is smoother from one line to the next, each time with other random shifts. That changes the given tables of Seebeck coefficients and conductivities by 1% or less, with a coefficient's size taken as at least 86 μV/K and at most 500.", "The undoped values hang on the gap, and the coefficient above all on the assumption that electrons and holes have the same relaxation time. At 600 K they hold only for a perfect crystal, since a real one's defects can outnumber so few carriers. At 300 K so few carriers cross the gap that they aren't given.", "A null Seebeck coefficient at one doping is where the Fermi level would lie over 0.5 eV beyond the gap, which wasn't calculated.", "The highest power factor is sought among the dopings of 10¹⁷ to 10²¹ per cm³ that give the coefficient the carriers' own sign, and leave the Fermi level within 0.5 eV of the gap. At 300, 600 and 900 K it is still rising at one of those limits. At 300, 600 and 900 K its coefficient is under 100 μV/K in size, so the carriers' own conduction of heat would leave a poor thermoelectric."]}, "run_times": {"this_property": ["r²SCAN+SOC single point with band energies, 8 runs (10 atoms, 50 k-points): from 21 s (bands at 9 k-points) to 5.9 min (bands at 226 k-points) on 16 vCPUs, summing to 24 min.", "BoltzTraP2, band interpolation and Boltzmann transport, 3 runs (10 atoms, 8 bands): from 37 s (686 irreducible k-points) to 58 s (1,273 irreducible k-points) on 4 vCPUs (AMD EPYC), summing to 2.3 min.", "BoltzTraP2, band interpolation and search for valleys (10 atoms, 8 bands, 375 irreducible k-points): 11 s on 4 vCPUs (Intel Xeon).", "Together these used 6.5 vCPU-hours."]}}